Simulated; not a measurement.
{"material": "amorphous SiO₂/largely crystalline HfO₂ with an oxide layer of 50% Be and 50% V", "family": "dipole layers between amorphous silica and largely crystalline hafnia", "design": {"dopant": "V", "codopant": "Be", "share": 50}, "added_cations_1e14_per_cm2": {"Be": 3.63, "V": 3.63}, "method": "Learned potentials made this structure. NEP89 quenched the two films, and PET-MAD relaxed them, and then, with every mass set to 25 u, melted the middle of the stack at 5000 K, held it at 3200 K for 4.5 ps, cooled it to 1400 K in 9 ps and then to 100 K, and relaxed it. r²SCAN at 500 eV (PAW, Γ point, dipole correction) then relaxed it for up to 12 steps, towards 0.12 eV/Å. Atoms tagged 0 stayed where the potentials put them, and those tagged 2 moved as one body. The undoped stacks' and crystalline oxides' values were calculated beforehand in the DFT code, with the same PAW files. A threshold shift is the vacuum step of a blank, which is the same stack with a layer of HfO₂, less this stack's.", "check_against_measurements": "This method missed its check: for six elements, differences between mean shifts were 0.32 V off, where 0.25 was allowed and predicting no change gives 0.44. That supports a large change's direction, and not its size. The other quantities are unchecked. No measured shift was compared for Be. No measured shift was compared for V.", "limits": "There is no silicon channel, gate metal or fixed charge, and the layer was put at the interface by hand. The potentials have no explicit long-range electrostatics. PET-MAD's energies favour large dipoles more than r²SCAN's do, so it probably exaggerates differences between layers. The slab's free faces can set its gap. The melt's height is fixed by an assumed volume for each oxide, which the added thickness mostly repeats.", "note": "This is one small glass. Its step scatters from glass to glass by 0.6 to 1.2 V, depending on the layer, so only the mean of many is a prediction. A state's shares are as the DFT code divides it among the atoms, and another division would give other shares.", "zero_of_the_shifts": "The blank only adds HfO₂ to HfO₂, which should shift nothing, yet its vacuum step lies 0.26 ± 0.05 V from that of the stack with no layer, for an unknown cause. So the zero of these shifts is unsure by about that much, and those from the blank were mostly more negative than the measured ones.", "threshold_shift_of_all_cells_V": {"mean": 0.004, "standard_error": 0.084, "cells": 123, "mean_from_the_stack_with_no_layer": 0.261}, "r2SCAN": {"vacuum_step_hafnia_less_silica_eV": -1.817, "slab_gap_eV": 1.05, "highest_filled_state_shares": {"O": 0.9, "Si": 0.01, "Hf": 0.01, "V": 0.02, "Be": 0.07}, "lowest_empty_state_shares": {"O": 0.27, "Si": 0.01, "Hf": 0.03, "V": 0.69, "Be": 0.0}, "threshold_shift_V": -0.044, "largest_force_left_eV_per_angstrom": 1.3, "dopants": {"Be": {"effective_coordination_number": 2.96, "oxygen_bond_angstrom": 1.57, "share_of_its_oxygens_on_Si": 0.55, "share_of_its_oxygens_on_Hf": 0.36}, "V": {"effective_coordination_number": 3.86, "oxygen_bond_angstrom": 1.725, "share_of_its_oxygens_on_Si": 0.44, "share_of_its_oxygens_on_Hf": 0.31}}, "Si_O_Si_bridges": 39, "oxygens_on_one_Si": 18, "O_O_bonds": 0}, "structure_from_the_learned_potentials": {"cell_angstrom": [10.5, 10.5, 29.0], "elements": "O O O O Si O Si O O O O O Si O O Si Si Si O Si Si O O O Si O Si O O Si O O O Si O O O O O Si Si O O Si O O O O O Si Si O O O O O O Si Si O Si O O O Si Si O O Si O O Si O Hf Hf O O O O O O O O O O O O Hf O O Hf Hf O O O Hf Hf O O Hf O Hf Hf O Hf Hf Hf Hf O O Hf O Hf O O O O O O O O O O Hf O O O O Hf Hf Hf Hf O O O O Hf O Hf O O Hf O O O O V O O V Be O Be O Be Be O O O O O O O V V O", "tags": "0100111100100001010001101111000100100000111011001000101111110001101011012121122222111221122212221112111211211122221211112111212221121222222121111111111111111111111111", "positions_angstrom": [[7.958, 3.794, 7.795], [5.858, 8.342, 10.223], [5.118, 6.359, 5.495], [9.864, 5.05, 6.244], [2.94, 9.645, 9.718], [0.932, 2.804, 10.006], [3.476, 4.794, 10.934], [6.288, 1.855, 11.713], [9.252, 0.925, 7.946], [0.346, 1.408, 5.813], [4.912, 7.63, 12.683], [6.62, 9.999, 7.809], [1.799, 3.466, 8.757], [5.679, 4.941, 7.584], [5.818, 0.955, 5.636], [10.141, 8.711, 14.559], [1.825, 1.175, 6.491], [4.609, 7.698, 11.075], [1.164, 7.209, 6.702], [4.845, 2.131, 6.187], [5.746, 4.946, 5.951], [6.381, 3.724, 9.873], [2.245, 7.624, 13.233], [1.703, 10.051, 6.496], [1.019, 1.326, 10.736], [6.481, 7.055, 16.113], [9.654, 6.869, 11.902], [8.81, 2.573, 11.483], [5.318, 7.782, 7.824], [0.31, 5.913, 7.276], [3.46, 8.271, 6.15], [1.703, 2.263, 17.851], [8.858, 8.914, 8.975], [5.643, 9.071, 8.758], [4.202, 6.202, 10.584], [2.117, 8.838, 8.575], [7.311, 4.863, 5.486], [4.976, 3.59, 5.435], [1.847, 2.175, 7.779], [2.095, 8.552, 6.977], [9.429, 7.503, 9.589], [0.643, 9.873, 14.098], [7.821, 0.42, 10.254], [9.296, 1.217, 6.317], [8.68, 5.677, 15.306], [3.113, 4.046, 9.534], [4.357, 10.012, 9.076], [9.771, 6.56, 8.301], [8.402, 6.966, 10.795], [6.4, 3.652, 8.268], [5.002, 7.804, 6.224], [8.697, 2.614, 5.741], [0.178, 7.447, 10.713], [8.28, 0.032, 5.767], [10.345, 0.318, 10.212], [8.855, 9.473, 15.189], [2.272, 4.991, 12.039], [9.07, 0.018, 9.285], [7.782, 1.227, 11.652], [0.181, 7.617, 15.735], [6.719, 10.214, 6.172], [3.318, 1.574, 5.913], [5.481, 2.404, 7.697], [1.089, 1.384, 12.326], [7.327, 5.656, 16.138], [8.514, 4.124, 6.298], [2.344, 0.542, 10.194], [6.064, 8.851, 5.547], [6.033, 3.418, 11.429], [9.721, 7.697, 13.295], [1.253, 4.799, 8.008], [3.459, 10.314, 15.454], [6.252, 2.421, 21.742], [9.004, 9.413, 19.354], [7.717, 2.419, 23.134], [7.106, 1.511, 15.92], [10.199, 7.626, 19.775], [0.999, 5.922, 21.745], [1.0, 9.426, 21.741], [1.002, 2.425, 21.751], [8.975, 9.435, 21.544], [3.763, 7.675, 23.5], [6.52, 4.202, 16.134], [2.353, 0.396, 19.217], [7.557, 9.985, 18.15], [6.569, 4.167, 23.564], [3.726, 9.436, 21.545], [3.381, 2.256, 19.356], [7.673, 7.675, 19.381], [3.762, 4.173, 23.511], [5.139, 7.67, 22.035], [7.722, 5.918, 23.133], [4.69, 2.524, 17.885], [1.324, 7.674, 23.554], [8.978, 2.422, 21.552], [5.133, 0.672, 22.034], [0.829, 4.164, 18.205], [2.946, 0.737, 14.199], [2.067, 5.81, 17.75], [10.383, 0.674, 22.036], [3.58, 5.801, 14.522], [6.114, 7.552, 18.056], [3.698, 9.399, 19.474], [6.575, 7.669, 23.56], [3.472, 5.885, 19.371], [8.695, 0.924, 14.946], [7.722, 9.423, 23.13], [5.977, 0.687, 17.662], [4.89, 0.67, 19.811], [4.999, 9.24, 17.939], [2.472, 5.922, 23.13], [6.249, 9.421, 21.745], [2.47, 2.423, 23.139], [9.009, 4.173, 23.508], [4.844, 4.163, 19.942], [1.318, 0.672, 23.563], [4.69, 0.495, 16.138], [7.082, 2.174, 18.563], [9.673, 3.124, 17.752], [10.217, 4.245, 19.944], [9.009, 0.671, 23.509], [0.15, 9.502, 18.054], [8.986, 2.98, 14.08], [8.766, 5.922, 19.441], [6.566, 0.672, 23.56], [10.094, 5.894, 17.886], [3.76, 0.674, 23.507], [1.321, 4.176, 23.565], [10.387, 7.674, 22.032], [8.821, 2.588, 19.413], [0.821, 7.472, 17.887], [10.386, 4.171, 22.04], [4.865, 7.601, 19.932], [8.976, 5.924, 21.548], [9.014, 7.676, 23.501], [3.729, 5.919, 21.548], [2.47, 9.426, 23.129], [3.726, 2.426, 21.553], [5.134, 4.168, 22.039], [7.608, 4.264, 19.819], [6.25, 5.917, 21.748], [6.115, 4.025, 18.368], [7.494, 5.654, 17.817], [5.122, 2.607, 14.378], [4.528, 3.85, 11.728], [3.746, 8.749, 15.132], [3.652, 7.468, 13.928], [2.374, 4.069, 19.566], [8.18, 0.549, 13.037], [1.041, 0.577, 17.498], [6.182, 2.82, 15.36], [9.754, 0.761, 19.839], [10.114, 6.149, 15.221], [7.065, 4.259, 12.433], [1.512, 0.462, 13.457], [3.737, 2.208, 14.209], [2.419, 7.84, 19.115], [0.806, 5.269, 14.657], [2.212, 10.254, 16.564], [3.291, 8.642, 10.932], [4.936, 5.858, 18.042], [2.572, 3.315, 14.247], [10.389, 1.016, 16.374], [8.744, 3.834, 12.668], [2.225, 4.861, 13.839], [9.725, 5.268, 12.327]]}, "structure_after_r2SCAN": {"cell_angstrom": [10.5, 10.5, 29.0], "elements": "O O O O Si O Si O O O O O Si O O Si Si Si O Si Si O O O Si O Si O O Si O O O Si O O O O O Si Si O O Si O O O O O Si Si O O O O O O Si Si O Si O O O Si Si O O Si O O Si O Hf Hf O O O O O O O O O O O O Hf O O Hf Hf O O O Hf Hf O O Hf O Hf Hf O Hf Hf Hf Hf O O Hf O Hf O O O O O O O O O O Hf O O O O Hf Hf Hf Hf O O O O Hf O Hf O O Hf O O O O V O O V Be O Be O Be Be O O O O O O O V V O", "tags": "0100111100100001010001101111000100100000111011001000101111110001101011012121122222111221122212221112111211211122221211112111212221121222222121111111111111111111111111", "positions_angstrom": [[7.958, 3.794, 7.795], [5.862, 8.329, 10.21], [5.118, 6.359, 5.495], [9.864, 5.05, 6.244], [2.938, 9.65, 9.72], [0.895, 2.814, 9.972], [3.469, 4.807, 10.862], [6.334, 1.928, 11.65], [9.252, 0.925, 7.946], [0.346, 1.408, 5.813], [4.953, 7.406, 12.57], [6.62, 9.999, 7.809], [1.799, 3.466, 8.757], [5.679, 4.941, 7.584], [5.818, 0.955, 5.636], [10.239, 8.752, 14.274], [1.825, 1.175, 6.491], [4.586, 7.662, 10.998], [1.164, 7.209, 6.702], [4.845, 2.131, 6.187], [5.746, 4.946, 5.951], [6.4, 3.771, 9.862], [2.308, 7.294, 13.146], [1.703, 10.051, 6.496], [0.991, 1.34, 10.692], [6.432, 7.13, 15.545], [9.708, 6.886, 11.78], [8.831, 2.669, 11.314], [5.318, 7.782, 7.824], [0.31, 5.913, 7.276], [3.46, 8.271, 6.15], [1.889, 2.393, 17.322], [8.858, 8.914, 8.975], [5.643, 9.071, 8.758], [4.065, 6.245, 10.395], [2.117, 8.838, 8.575], [7.311, 4.863, 5.486], [4.976, 3.59, 5.435], [1.847, 2.175, 7.779], [2.095, 8.552, 6.977], [9.441, 7.513, 9.545], [0.918, 9.72, 13.811], [7.796, 0.461, 10.164], [9.296, 1.217, 6.317], [8.702, 5.761, 14.811], [3.145, 3.967, 9.509], [4.357, 10.012, 9.076], [9.771, 6.56, 8.301], [8.435, 6.902, 10.709], [6.4, 3.652, 8.268], [5.002, 7.804, 6.224], [8.697, 2.614, 5.741], [0.217, 7.501, 10.614], [8.28, 0.032, 5.767], [10.328, 0.31, 10.197], [9.062, 9.617, 14.987], [2.258, 4.916, 11.967], [9.062, 0.012, 9.26], [7.821, 1.316, 11.524], [0.25, 7.629, 15.41], [6.719, 10.214, 6.172], [3.318, 1.574, 5.913], [5.481, 2.404, 7.697], [1.044, 1.434, 12.275], [7.319, 5.765, 15.59], [8.514, 4.124, 6.298], [2.325, 0.547, 10.178], [6.064, 8.851, 5.547], [6.075, 3.501, 11.43], [9.643, 7.824, 13.062], [1.253, 4.799, 8.008], [3.679, 10.256, 15.045], [6.316, 2.537, 21.188], [9.127, 9.558, 18.809], [7.78, 2.535, 22.58], [7.204, 1.715, 15.536], [10.283, 7.69, 19.236], [1.062, 6.037, 21.191], [1.063, 9.542, 21.187], [1.065, 2.54, 21.197], [9.038, 9.55, 20.99], [3.827, 7.791, 22.946], [6.54, 4.312, 15.64], [2.424, 0.555, 18.797], [7.763, 10.242, 17.625], [6.633, 4.283, 23.01], [3.79, 9.552, 20.991], [3.485, 2.417, 18.829], [7.784, 7.822, 18.768], [3.825, 4.289, 22.957], [5.203, 7.786, 21.481], [7.785, 6.034, 22.579], [4.783, 2.605, 17.317], [1.388, 7.79, 22.999], [9.041, 2.538, 20.998], [5.197, 0.788, 21.48], [0.927, 4.256, 17.584], [3.115, 0.67, 13.816], [2.148, 5.956, 17.29], [10.447, 0.79, 21.482], [3.661, 5.588, 14.476], [6.163, 7.623, 17.533], [3.786, 9.532, 18.936], [6.638, 7.785, 23.006], [3.533, 5.994, 18.855], [8.846, 1.066, 14.723], [7.785, 9.539, 22.576], [6.084, 0.798, 17.191], [4.981, 0.795, 19.27], [5.161, 9.358, 17.477], [2.535, 6.037, 22.576], [6.312, 9.537, 21.191], [2.534, 2.539, 22.585], [9.072, 4.289, 22.954], [4.893, 4.233, 19.389], [1.381, 0.787, 23.009], [5.01, 0.414, 15.538], [7.146, 2.31, 18.125], [9.788, 3.141, 17.192], [10.291, 4.373, 19.349], [9.072, 0.787, 22.955], [0.315, 9.624, 17.587], [9.157, 3.064, 13.888], [8.846, 6.034, 18.864], [6.63, 0.788, 23.005], [10.144, 5.98, 17.237], [3.823, 0.79, 22.953], [1.384, 4.291, 23.011], [10.45, 7.79, 21.478], [8.918, 2.699, 18.873], [0.931, 7.595, 17.47], [10.449, 4.287, 21.485], [4.958, 7.705, 19.386], [9.04, 6.04, 20.994], [9.077, 7.791, 22.947], [3.792, 6.035, 20.994], [2.534, 9.542, 22.575], [3.79, 2.542, 20.999], [5.197, 4.284, 21.485], [7.692, 4.409, 19.257], [6.314, 6.033, 21.194], [6.192, 4.126, 17.827], [7.536, 5.801, 17.264], [5.157, 2.694, 13.968], [4.594, 4.005, 11.702], [3.798, 8.638, 14.888], [3.735, 7.236, 13.834], [2.427, 4.19, 19.022], [8.322, 0.636, 12.865], [1.279, 0.676, 17.074], [6.22, 2.907, 14.933], [9.885, 0.891, 19.32], [10.179, 6.023, 15.388], [7.17, 4.332, 12.384], [1.628, 0.424, 13.246], [3.809, 2.169, 13.896], [2.525, 7.968, 18.664], [0.872, 5.108, 14.762], [2.545, 10.333, 16.273], [3.316, 8.689, 10.967], [4.986, 5.947, 17.523], [2.581, 3.199, 14.101], [10.714, 1.089, 15.87], [8.864, 3.925, 12.509], [2.228, 4.763, 13.774], [9.923, 5.302, 12.196]]}, "run_times": ["melt and quench of 2 cells with the learned potential PET-MAD, 64 runs (166 atoms): 1,975 to 5,824 s each on 4 vCPUs (AMD EPYC, Intel Xeon).", "r²SCAN relaxation, 127 runs (166 atoms): 112 to 1,187 s each on 16 vCPUs (AMD EPYC, Intel Xeon).", "HSE06 single point, 4 runs (166 atoms): 580 to 856 s each on 16 vCPUs (AMD EPYC, Intel Xeon)."]}